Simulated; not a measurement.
{"formula": "Ti5Ir3", "space_group": "P4/mmm", "property": "plasma frequency and Fermi velocity", "method": {"name": "r²SCAN", "program": "The DFT code and BoltzTraP2 26.3.1", "known_error": "In our tests on 28 metals, its plasma frequencies missed the measured ones by 13% in the median and were mostly too high, most of all in the magnets Fe and FeSn, at 1.7 and 2.6 times the measured."}, "notes": ["BoltzTraP2 interpolated the bands from 1012 irreducible k-points. The sums over the Fermi surface are at 300 K, without spin–orbit coupling. The plasma frequency is Drude's, unscreened. All electrons are taken to have one mean free path λ, which isn't calculated. Correlations that make electrons heavier are left out."], "values": {"plasma_frequency_eV": 3.01, "rms_fermi_velocity_1e5_m_per_s": 3.09, "resistivity_times_mean_free_path_1e-16_ohm_m2": 18.5, "lowest_plasma_frequency_eV": 1.9, "highest_plasma_frequency_eV": 3.43, "resistivity_times_mean_free_path_along_best_axis_1e-16_ohm_m2": 14.6, "resistivity_times_mean_free_path_along_worst_axis_1e-16_ohm_m2": 39.7}, "structure": {"cell": {"a": 3.063, "c": 12.916}, "sites": [["Ti", "1a", 0, 0, 0], ["Ti", "2g", 0, 0, 0.2462], ["Ti", "2h", 0.5, 0.5, 0.3771], ["Ir", "1b", 0, 0, 0.5], ["Ir", "2h", 0.5, 0.5, 0.1207]], "relaxed_in": "r²SCAN", "starting_structure": "a calculated one from the Alexandria database"}, "ground_state": {"method": "r²SCAN", "program": "dft", "energy_above_hull_meV_per_atom": 18, "magnetic_order": "none"}, "notes_on_the_results": {"notes": ["The plasma frequency is 3.43 eV in the ab plane and 1.90 along c, with a root mean square of 3.01.", "The resistivity times λ is 14.6 × 10⁻¹⁶ Ω m² in the ab plane and 39.7 along c, with a harmonic mean of 18.5."]}, "run_times": {"this_property": ["r²SCAN single point with band energies, 2 runs (8 atoms, 507 k-points): 13 s (bands at 84 k-points) and 20 s (bands at 180 k-points) on 4 vCPUs (AMD EPYC).", "r²SCAN single point with band energies, 5 runs (8 atoms, 507 k-points): from 7 s (bands at 320 k-points) to 15 s (bands at 1,012 k-points) on 16 vCPUs (AMD EPYC), summing to 53 s.", "BoltzTraP2, band interpolation and Boltzmann transport, 4 runs (8 atoms): from 4 s (9 bands, 180 irreducible k-points) to 11 s (9 bands, 1,012 irreducible k-points) on 4 vCPUs (AMD EPYC), summing to 25 s.", "Together these used 18 vCPU-minutes."]}}